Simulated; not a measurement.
{"property": "hyperfine couplings of a paramagnetic defect, as ESR and ENDOR would see them", "host": "quartz-type GeO₂", "formula": "GeO2", "defect": "N on a site of O next to N on a site of O", "symbol": "N_O–N_O", "charge": -1, "spin_S": "1/2", "method": "Every coupling is calculated by DFT, and not measured, in the plane-wave PAW program VASP 6.6.1 (a patched build), with the tensors as in Szász, Hornos, Marsman and Gali (Phys. Rev. B 88, 075202). Each is under its method's name: the screened hybrid HSE06; DD-PBE0, an unscreened hybrid with a share of 1/ε∞ = 0.339 of exact exchange (with ε∞ from r²SCAN in our DFT code); the meta-GGA r²SCAN; or the GGA PBEsol. With less exact exchange a trapped carrier tends to spread further. The cell has 126 sites, on r²SCAN's lattice from our DFT code, with the Γ point alone, a cutoff of 400 eV and the PAW files Ge_d_GW, N and O. The starting structure and the spin came from an earlier search over sites, shapes and spins, in r²SCAN and HSE06 in our DFT code. HSE06 relaxed it at that spin, aiming at forces under 0.05 eV/Å. Each method was then made self-consistent at that one structure and spin, from HSE06's orbitals. The contact term includes VASP's perturbative term for the core's polarisation at N and O, which VASP finds with a GGA's potential in every method. It leaves out the frozen core's polarisation at Ge. The calculation is scalar-relativistic, with no spin–orbit coupling, and so has no g shift and no orbital term. It has no vibrations either. Nuclear spins, moments and abundances are from EasySpin's table, after Stone (IAEA INDC(NDS)-0658 and 0650).", "lab_check": "For nuclei other than transition-metal guests' own, the method passed its check against 73 measured couplings of 45 centres: HSE06's median error in a coupling's size was 7%, with 65 within 30%. DD-PBE0's was 7%, r²SCAN's 10% and PBEsol's 19%. HSE06's median error in 16 measured quadrupole couplings' sizes was 8%, and 58 of 71 centres had the point group of their source's model. Signs weren't checked, and many of the measured values were read from abstracts or from others' tables. Another 8 measured centres have no finished calculation.", "known_error": "In tests in HSE06 on a few centres, the largest coupling of the atom with the most spin changed by up to 7% in a cell twice as large (5 centres, in SiC, AlN, Si₃N₄ and HfO₂), by up to 3% with a higher cutoff and finer grids (9 centres), and by under 1% when relaxed further (10). In the first two of those tests, weaker couplings changed by up to 11% and 6%. All of those were at the Γ point. For five more centres in smaller cells of InGaZnO₄, In₂O₃ and ZnO, three of them at a mean-value point, the higher cutoff and finer grids changed none by over 4%. In narrower gaps the spin reaches further, and the errors are larger: for Se⁺ in Si, in PBEsol, 512 sites on a mesh changed the nearest Si's coupling by about 20%, and a weaker one by over a factor of two. Each PAW file was tested on a few small radicals or free ions, against all-electron X2C in PySCF in the same functional, with the coupling's operator by our own code. Each isotope below has VASP's error in a for the worst test with s-like spin, and for the worst with pure p or d spin, whose a comes from polarisation alone, where there was such a test. Those errors are percentages of the all-electron HSE06 value, and a positive one lies on the side away from zero. With p or d spin, much of r²SCAN's and PBEsol's difference from HSE06 in a is this error in the core's treatment, so b and the atoms' spins compare the functionals more fairly. The field gradients weren't tested in that way. Quadrupole couplings of B, Zn, Ga, Ge and In may be somewhat off. Searching 61 defects again, with three times the random moves, found a lower state at 7 of their 183 stable charges (4%).", "definitions": "Couplings are for H = S·A·I, with the state's whole spin S, and include the sign of the isotope's magnetic moment. The isotropic part a is the contact term. The axial part b is half of the dipolar principal value of largest size, so an axial tensor has a + 2b along its axis and a − b across it. At g = 2, 28.0 MHz splits a line by 1 mT. Vzz is the electric field gradient's principal value of largest size, and η is |Vxx − Vyy|/|Vzz|. In the methods other than HSE06, b and Vzz are from the principal values whose axes lie nearest to HSE06's. An atom's spin is the net spin, in electrons, of all the space that is nearer to it than to any other atom, so a vacancy's is shared among its neighbours. The parts by angular momentum are those within its PAW sphere, which misses much of a diffuse orbital and can take in some of a neighbour's. Places are in Å from the defect's middle. They and the axes are in the Cartesian frame of the primitive cell below. A small v is a vacancy.", "notes": ["In the search this charge was never the lowest, at any Fermi level in the gap, so it would be seen only out of equilibrium, as after light or irradiation."], "structure_in_HSE06": {"in_words": "One N lies on a 2-fold site of O, with 2 Ge at 1.75 Å. One N lies on a 2-fold site of O, with 2 Ge at 1.81 Å. Those two atoms are 2.83 Å apart.", "atoms_as_element_x_y_z_spin": ["N -1.21 -0.61 -0.39 0.10", "N 1.21 0.61 0.39 0.85", "Ge -2.89 -0.89 0.01 0.01", "Ge -0.56 -1.37 -1.83 0.00", "Ge 0.20 0.95 1.86 0.00", "Ge 1.86 -1.02 -0.05 0.00"]}, "spin_on_all_atoms_by_element": {"HSE06": {"Ge": 0.01, "N": 0.95, "O": 0.04}, "DD-PBE0": {"Ge": 0.01, "N": 0.96, "O": 0.04}, "r²SCAN": {"Ge": 0.01, "N": 0.94, "O": 0.05}, "PBEsol": {"Ge": 0.02, "N": 0.91, "O": 0.07}}, "isotopes": {"¹⁴N": {"I": "1", "γ/2π_MHz/T": 3.078, "Q_barn": 0.02044, "natural_abundance_percent": 99.632, "tests_on_radicals": {"with s-like spin": {"all_electron_a_in_HSE06_MHz": 127, "VASP's_error_percent": {"HSE06": 2, "r²SCAN": 13, "PBEsol": 5}}, "with pure p spin": {"all_electron_a_in_HSE06_MHz": 26.2, "VASP's_error_percent": {"HSE06": 6, "r²SCAN": 67, "PBEsol": 22}}, "VASP's_error_in_b_in_HSE06_percent": 3}}, "⁷³Ge": {"I": "9/2", "γ/2π_MHz/T": -1.49, "Q_barn": -0.19, "natural_abundance_percent": 7.73, "tests_on_radicals": {"with s-like spin": {"all_electron_a_in_HSE06_MHz": -209, "VASP's_error_percent": {"HSE06": -3, "r²SCAN": -4, "PBEsol": 0}}, "with pure p spin": {"all_electron_a_in_HSE06_MHz": -60.2, "VASP's_error_percent": {"HSE06": -12, "r²SCAN": -18, "PBEsol": 1}}, "VASP's_error_in_b_in_HSE06_percent": -1}}, "¹⁷O": {"I": "5/2", "γ/2π_MHz/T": -5.774, "Q_barn": -0.0256, "natural_abundance_percent": 0.038, "tests_on_radicals": {"with s-like spin": {"all_electron_a_in_HSE06_MHz": -275, "VASP's_error_percent": {"HSE06": 3, "r²SCAN": 15, "PBEsol": 6}}, "with pure p spin": {"all_electron_a_in_HSE06_MHz": -58.8, "VASP's_error_percent": {"HSE06": 5, "r²SCAN": 69, "PBEsol": 19}}, "VASP's_error_in_b_in_HSE06_percent": 2}}}, "about_the_shells": "No symmetry was imposed on the runs. The approximate point group has those of the crystal's operations that keep the nearby atoms within 0.07 Å (0.2 Å in a flexible network, if its bonds match), and the main spins and their couplings within 15%, in HSE06 or on a mesh if one was run. Spins and tensors are averaged over it, since the supercell and its k-point often have less symmetry than the defect. Where they split like nuclei by more than that, the group found is too low. A shell is the nuclei of one element that lie about as far from the defect's middle and whose principal values match within about 5% of the largest, by symmetry or by chance. Its values are their mean, and its place, neighbours and axis are those of one of them. Only the defect's own atoms, those with the most spin and the most strongly coupled are given, and none that lies nearly as close to the defect's image in the next cell. The values are for one frozen structure, whose spin can be gathered on fewer atoms than ESR finds. A real centre that hops or tunnels between like distortions shows their average, and one on another of the host's sites may differ.", "approximate_point_group": "C1", "shells": [{"nucleus": "¹⁴N", "count": 1, "role": "the defect's own and the one with the most spin in HSE06", "place_Å": "1.21 0.61 0.39", "neighbours": "2 Ge at 1.81 Å", "spin_on_each_atom": {"HSE06": 0.852, "DD-PBE0": 0.879, "r²SCAN": 0.826, "PBEsol": 0.738}, "spin_in_its_sphere_in_HSE06": {"s": 0.02, "p": 0.546}, "isotropic_a_MHz": {"HSE06": 27.0, "DD-PBE0": 30.0, "r²SCAN": 52.1, "PBEsol": 17.6}, "core's_part_of_a_in_HSE06_MHz": -40.1, "axial_b_MHz": {"HSE06": 39.6, "DD-PBE0": 40.5, "r²SCAN": 39.0, "PBEsol": 33.9}, "principal_values_in_HSE06_MHz": [106, -12.8, -12.5], "axis_of_b_in_HSE06": "0.84 0.22 0.49", "quadrupole_coupling_eQVzz/h_MHz": {"HSE06": -3.9, "DD-PBE0": -4.03, "r²SCAN": -3.7, "PBEsol": -3.27}, "η_in_HSE06": 0.89}, {"nucleus": "¹⁴N", "count": 1, "role": "the defect's own", "place_Å": "-1.21 -0.61 -0.39", "from_the_nearest_atom_with_the_most_spin_Å": 2.83, "neighbours": "2 Ge at 1.75 Å", "spin_on_each_atom": {"HSE06": 0.099, "DD-PBE0": 0.082, "r²SCAN": 0.117, "PBEsol": 0.169}, "spin_in_its_sphere_in_HSE06": {"s": 0.016, "p": 0.065}, "isotropic_a_MHz": {"HSE06": 44.0, "DD-PBE0": 40.2, "r²SCAN": 49.6, "PBEsol": 56.6}, "core's_part_of_a_in_HSE06_MHz": -3.76, "axial_b_MHz": {"HSE06": 4.48, "DD-PBE0": 3.74, "r²SCAN": 5.18, "PBEsol": 7.02}, "principal_values_in_HSE06_MHz": [53.0, 39.7, 39.4], "axis_of_b_in_HSE06": "0.67 0.56 0.48", "quadrupole_coupling_eQVzz/h_MHz": {"HSE06": -3.65, "DD-PBE0": -3.56, "r²SCAN": -3.67, "PBEsol": -3.83}, "η_in_HSE06": 0.41}, {"nucleus": "⁷³Ge", "count": 1, "place_Å": "0.20 0.95 1.86", "from_the_nearest_atom_with_the_most_spin_Å": 1.81, "neighbours": "3 O at 1.74 to 1.77 Å and 1 N at 1.81 Å", "spin_on_each_atom": {"HSE06": -0.003, "DD-PBE0": -0.003, "r²SCAN": -0.005, "PBEsol": -0.002}, "spin_in_its_sphere_in_HSE06": {"s": -0.007, "p": -0.009, "d": 0.007}, "isotropic_a_MHz": {"HSE06": 22.2, "DD-PBE0": 23.6, "r²SCAN": 20.9, "PBEsol": 20.3}, "axial_b_MHz": {"HSE06": 0.56, "DD-PBE0": 0.63, "r²SCAN": 0.58, "PBEsol": 0.45}, "principal_values_in_HSE06_MHz": [23.3, 22.2, 21.1], "quadrupole_coupling_eQVzz/h_MHz": {"HSE06": 31.0, "DD-PBE0": 31.7, "r²SCAN": 29.9, "PBEsol": 29.4}, "η_in_HSE06": 0.71}, {"nucleus": "⁷³Ge", "count": 1, "place_Å": "1.86 -1.02 -0.05", "from_the_nearest_atom_with_the_most_spin_Å": 1.81, "neighbours": "3 O at 1.74 to 1.76 Å and 1 N at 1.81 Å", "spin_on_each_atom": {"HSE06": 0.001, "DD-PBE0": 0.0, "r²SCAN": -0.002, "PBEsol": 0.002}, "spin_in_its_sphere_in_HSE06": {"s": -0.007, "p": -0.009, "d": 0.009}, "isotropic_a_MHz": {"HSE06": 21.6, "DD-PBE0": 23.0, "r²SCAN": 20.6, "PBEsol": 19.3}, "axial_b_MHz": {"HSE06": -0.56, "DD-PBE0": -0.59, "r²SCAN": -0.56, "PBEsol": -0.54}, "principal_values_in_HSE06_MHz": [22.5, 21.8, 20.5], "axis_of_b_in_HSE06": "0.86 0.16 0.47", "quadrupole_coupling_eQVzz/h_MHz": {"HSE06": 25.2, "DD-PBE0": 25.5, "r²SCAN": 24.6, "PBEsol": 24.5}, "η_in_HSE06": 0.82}, {"nucleus": "⁷³Ge", "count": 1, "place_Å": "-2.89 -0.89 0.01", "from_the_nearest_atom_with_the_most_spin_Å": 4.39, "neighbours": "1 N at 1.75 Å and 3 O at 1.77 to 1.79 Å", "spin_on_each_atom": {"HSE06": 0.009, "DD-PBE0": 0.008, "r²SCAN": 0.011, "PBEsol": 0.014}, "spin_in_its_sphere_in_HSE06": {"s": 0.003, "p": 0.005, "d": 0.002}, "isotropic_a_MHz": {"HSE06": -11.6, "DD-PBE0": -10.2, "r²SCAN": -13.0, "PBEsol": -16.3}, "axial_b_MHz": {"HSE06": -0.8, "DD-PBE0": -0.7, "r²SCAN": -0.91, "PBEsol": -1.14}, "principal_values_in_HSE06_MHz": [-13.2, -10.8, -10.8], "axis_of_b_in_HSE06": "0.80 -0.15 -0.58", "quadrupole_coupling_eQVzz/h_MHz": {"HSE06": 59.0, "DD-PBE0": 61.5, "r²SCAN": 55.5, "PBEsol": 51.7}, "η_in_HSE06": 0.18}, {"nucleus": "¹⁷O", "count": 1, "place_Å": "1.27 1.36 3.20", "from_the_nearest_atom_with_the_most_spin_Å": 2.91, "neighbours": "2 Ge at 1.73 to 1.77 Å", "spin_on_each_atom": {"HSE06": 0.015, "DD-PBE0": 0.014, "r²SCAN": 0.017, "PBEsol": 0.02}, "spin_in_its_sphere_in_HSE06": {"s": 0.001, "p": 0.012}, "isotropic_a_MHz": {"HSE06": -5.05, "DD-PBE0": -5.37, "r²SCAN": -5.71, "PBEsol": -4.23}, "core's_part_of_a_in_HSE06_MHz": 2.04, "axial_b_MHz": {"HSE06": -2.81, "DD-PBE0": -2.65, "r²SCAN": -3.25, "PBEsol": -3.4}, "principal_values_in_HSE06_MHz": [-10.7, -2.3, -2.2], "axis_of_b_in_HSE06": "-0.20 0.13 0.97", "quadrupole_coupling_eQVzz/h_MHz": {"HSE06": -7.77, "DD-PBE0": -7.81, "r²SCAN": -7.5, "PBEsol": -7.5}, "η_in_HSE06": 0.49}, {"nucleus": "¹⁷O", "count": 1, "place_Å": "-3.85 -1.59 -1.32", "from_the_nearest_atom_with_the_most_spin_Å": 5.78, "neighbours": "2 Ge at 1.72 to 1.79 Å", "spin_on_each_atom": {"HSE06": 0.005, "DD-PBE0": 0.004, "r²SCAN": 0.007, "PBEsol": 0.01}, "spin_in_its_sphere_in_HSE06": {"s": 0.001, "p": 0.004}, "isotropic_a_MHz": {"HSE06": -6.65, "DD-PBE0": -5.63, "r²SCAN": -8.74, "PBEsol": -10.9}, "core's_part_of_a_in_HSE06_MHz": 0.53, "axial_b_MHz": {"HSE06": -0.87, "DD-PBE0": -0.72, "r²SCAN": -1.09, "PBEsol": -1.51}, "principal_values_in_HSE06_MHz": [-8.39, -5.81, -5.75], "axis_of_b_in_HSE06": "0.85 0.45 0.27", "quadrupole_coupling_eQVzz/h_MHz": {"HSE06": -8.02, "DD-PBE0": -8.03, "r²SCAN": -7.79, "PBEsol": -7.87}, "η_in_HSE06": 0.46}, {"nucleus": "¹⁷O", "count": 1, "place_Å": "3.56 -0.82 -0.46", "from_the_nearest_atom_with_the_most_spin_Å": 2.88, "neighbours": "2 Ge at 1.74 to 1.76 Å", "spin_on_each_atom": {"HSE06": 0.005, "DD-PBE0": 0.004, "r²SCAN": 0.005, "PBEsol": 0.006}, "spin_in_its_sphere_in_HSE06": {"s": 0.001, "p": 0.003}, "isotropic_a_MHz": {"HSE06": -4.62, "DD-PBE0": -4.61, "r²SCAN": -4.83, "PBEsol": -4.6}, "core's_part_of_a_in_HSE06_MHz": 0.44, "axial_b_MHz": {"HSE06": -1.08, "DD-PBE0": -1.04, "r²SCAN": -1.18, "PBEsol": -1.18}, "principal_values_in_HSE06_MHz": [-6.79, -3.61, -3.48], "axis_of_b_in_HSE06": "0.70 -0.55 -0.46", "quadrupole_coupling_eQVzz/h_MHz": {"HSE06": -7.42, "DD-PBE0": -7.46, "r²SCAN": -7.16, "PBEsol": -7.15}, "η_in_HSE06": 0.6}], "agreement_between_methods": {"about": "Each is against HSE06. The overlap is 1 − Σ|s − s′|/Σ(|s| + |s′|) over all atoms, and is 1 where their spins are the same. The counts and the mean are over the shells above that have a principal value of 5 MHz or more in HSE06, and the mean is of the changes' sizes, in the principal value whose axis lies nearest to that of HSE06's largest.", "DD-PBE0": {"overlap_of_the_atoms'_spins": 0.97, "shells_with_the_same_sign_of_a": "8 of 8", "same_strongest_shell": true, "mean_change_in_the_largest_principal_value_percent": 7}, "r²SCAN": {"overlap_of_the_atoms'_spins": 0.97, "shells_with_the_same_sign_of_a": "8 of 8", "same_strongest_shell": true, "mean_change_in_the_largest_principal_value_percent": 14}, "PBEsol": {"overlap_of_the_atoms'_spins": 0.89, "shells_with_the_same_sign_of_a": "8 of 8", "same_strongest_shell": true, "mean_change_in_the_largest_principal_value_percent": 23}}, "host_crystal": {"space_group": "P3_121", "primitive_cell_Å": ["4.9873 0.0000 0.0000", "-2.4936 4.3191 0.0000", "0.0000 0.0000 5.6746"], "supercell_matrix": [[0, 1, -2], [2, -1, 0], [-3, -2, 0]], "nearest_image_Å": 12.4}, "run_times": ["a rough start in PBEsol or PBEsol+U, an HSE06 relaxation, and the couplings in HSE06 and then in the three other methods, in VASP (126 atoms): 6,996 s on 16 vCPUs (AMD EPYC)."]}